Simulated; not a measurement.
{"formula": "HfTi2Pt4Sb4", "space_group": "I-42m", "property": "Seebeck coefficient against doping and temperature", "of": {"carriers": "holes"}, "method": {"name": "Boltzmann equation at a constant relaxation time, on r²SCAN's bands with spin–orbit coupling", "program": "The DFT code and BoltzTraP2 26.3.1", "known_error": "In our tests on 18 doped crystals with gaps under 1 eV in r²SCAN, it missed 76 measured coefficients by 24 μV/K in the median, and nine in ten by under 100."}, "notes": ["BoltzTraP2 interpolated the bands from 151 k-points that symmetry leaves distinct, and misses further points near the edges by about 2 meV.", "In an intermetallic compound of a transition metal, HSE06 can make the gap far too wide.", "Each mass is that of one parabolic band with as many holes and the same conductivity or Seebeck coefficient. Those are of the holes alone, and count the undoped crystal's own among them.", "The values without an axis are for grains of all orientations side by side.", "While one sign of carrier conducts, the coefficient depends on how the relaxation time changes with energy, and not on its length. The second set of values has scattering in proportion to the density of states, which in doped crystals missed measurements by more, nearly always falling short, and sometimes had the wrong sign.", "Doping only moves the Fermi level in the static crystal's bands, which is crude at 10²¹ per cm³. Phonon drag and polarons are left out, and whether the crystal can be so doped or so heated isn't calculated.", "The remaining notes are on the crystal's structure and ground state.", "With spin–orbit coupling a gap in r²SCAN is usually too narrow, so it needn't be nearer the real one than the gap without."], "caution": "Some of these results are doubtful; see the notes after them.", "structure": {"cell": {"a": 6.268, "c": 12.271}, "sites": [["Hf", "2a", 0, 0, 0], ["Ti", "4d", 0, 0.5, 0.25], ["Pt", "8i", 0.2362, 0.2362, 0.1336], ["Sb", "4c", 0, 0.5, 0], ["Sb", "4e", 0, 0, 0.2663]], "relaxed_in": "r²SCAN", "starting_structure": "a calculated one from the Open Quantum Materials Database"}, "values": {"net_doping_per_cm3": [1e+18, 1e+19, 1e+20, 1e+21], "seebeck_coefficient_microvolt_per_K": {"300 K": [587, 390, 210, 84], "600 K": [703, 506, 313, 141], "900 K": [270, 542, 367, 181]}, "seebeck_coefficient_with_scattering_by_density_of_states_microvolt_per_K": {"300 K": [492, 298, 130, 21], "600 K": [606, 410, 220, 64], "900 K": [102, 448, 283, 109]}, "seebeck_coefficient_by_axis_microvolt_per_K": {"a": {"300 K": [586, 390, 208, 83], "600 K": [701, 504, 310, 139], "900 K": [396, 548, 366, 181]}, "c": {"300 K": [587, 392, 214, 88], "600 K": [708, 512, 319, 146], "900 K": [78, 528, 370, 182]}}, "conductivity_over_relaxation_time_1e18_per_ohm_m_s": {"300 K": [0.023, 0.23, 2.3, 20], "600 K": [0.02, 0.2, 2.0, 17], "900 K": [0.043, 0.17, 1.6, 14]}, "conductivity_over_relaxation_time_by_axis_1e18_per_ohm_m_s": {"a": {"300 K": [0.024, 0.24, 2.4, 21], "600 K": [0.021, 0.21, 2.0, 17], "900 K": [0.039, 0.17, 1.6, 14]}, "c": {"300 K": [0.021, 0.21, 2.1, 20], "600 K": [0.019, 0.19, 1.8, 17], "900 K": [0.051, 0.16, 1.5, 14]}}, "undoped_seebeck_coefficient_microvolt_per_K": {"600 K": 24, "900 K": 41}, "undoped_seebeck_coefficient_with_scattering_by_density_of_states_microvolt_per_K": {"600 K": -200, "900 K": -106}, "undoped_seebeck_coefficient_by_axis_microvolt_per_K": {"a": {"600 K": 297, "900 K": 201}, "c": {"600 K": -294, "900 K": -160}}, "undoped_conductivity_over_relaxation_time_1e18_per_ohm_m_s": {"600 K": 0.0011, "900 K": 0.04}, "undoped_conductivity_over_relaxation_time_by_axis_1e18_per_ohm_m_s": {"a": {"600 K": 0.00086, "900 K": 0.033}, "c": {"600 K": 0.0015, "900 K": 0.053}}, "undoped_carriers_of_each_sign_per_cm3": {"600 K": 2.7e+16, "900 K": 1.3e+18}, "fermi_level_below_the_valence_band_top_eV": {"300 K": [-0.1, -0.04, 0.03, 0.15], "600 K": [-0.28, -0.16, -0.03, 0.12], "900 K": [-0.44, -0.31, -0.13, 0.08]}, "conductivity_mass_in_electron_masses": {"300 K": [1.2, 1.2, 1.2, 1.4], "600 K": [1.4, 1.4, 1.4, 1.6], "900 K": [1.7, 1.7, 1.8, 2.0]}, "seebeck_mass_in_electron_masses": {"300 K": [2.1, 2.1, 2.2, 2.9], "600 K": [2.6, 2.6, 2.6, 2.8], "900 K": [2.7, 2.7, 2.7, 2.7]}, "highest_power_factor_over_relaxation_time_1e10_W_per_m_K2_s": {"300 K": 15, "600 K": 34, "900 K": 46}, "doping_at_that_power_factor_per_cm3": {"300 K": 7e+20, "600 K": 8e+20, "900 K": 1e+21}, "seebeck_coefficient_at_that_power_factor_microvolt_per_K": {"300 K": 97, "600 K": 154, "900 K": 181}, "with_a_coefficient_of_at_least_100_microvolt_per_K": {"highest_power_factor_over_relaxation_time_1e10_W_per_m_K2_s": {"300 K": 15}, "doping_at_that_power_factor_per_cm3": {"300 K": 7e+20}, "seebeck_coefficient_at_that_power_factor_microvolt_per_K": {"300 K": 101}}, "gap_of_these_bands_eV": 0.91}, "ground_state": {"method": "r²SCAN", "program": "dft", "energy_above_hull_meV_per_atom": 8, "magnetic_order": "none"}, "notes_on_the_results": {"notes": ["The undoped crystal's own electrons and holes change the coefficient by 10 μV/K or more up to 10¹⁹ per cm³ at 900 K, and the second set's often at heavier doping and lower temperature too. Those values hang on the gap, and on giving electrons and holes the same relaxation time. HSE06 gives these bands a gap of 1.36 eV.", "The bands have a gap of 0.91 eV, against a gap of 1.03 eV without spin–orbit coupling.", "Within 0.3 eV of their top, the valence bands have maxima at Γ (one valley), at Γ (one valley, 0.03 eV lower), at the zone-boundary point k = (0.5, 0.5, 0) (2 valleys, 0.10 eV lower) and at the zone-boundary point k = (0.5, 0.5, 0) (2 valleys, 0.25 eV lower). Here k is in the reciprocal axes of the conventional cell. Valleys with a barrier of under 15 meV between them count as one.", "The undoped values hang on the gap, and the coefficient above all on the assumption that electrons and holes have the same relaxation time. At 600 and 900 K the two sets disagree even in its sign, so the bands alone don't settle it. At 600 K they hold only for a perfect crystal, since a real one's defects can outnumber so few carriers. At 300 K the gap is too wide for the sums to give them.", "The highest power factor is sought among the dopings of 10¹⁷ to 10²¹ per cm³ that give the coefficient the carriers' own sign, and leave the Fermi level within 0.5 eV of the gap. At 900 K it is still rising at one of those limits. At 300 K its coefficient is under 100 μV/K in size, so the carriers' own conduction of heat would leave a poor thermoelectric.", "The remaining notes are on the crystal's structure and ground state.", "Without spin–orbit coupling, a narrow gap in r²SCAN of a compound of Sb, Te, Hg or Tl can be too wide as well as too narrow."]}, "run_times": {"this_property": ["r²SCAN+SOC single point with band energies, 3 runs (11 atoms, 36 k-points): from 29 s (bands at 20 k-points) to 92 s (bands at 105 k-points) on 16 vCPUs (Intel Xeon), summing to 3.4 min.", "BoltzTraP2, band interpolation and Boltzmann transport (11 atoms, 28 bands, 151 irreducible k-points): 6 s on 4 vCPUs (AMD EPYC).", "BoltzTraP2, band interpolation and search for valleys (11 atoms, 28 bands, 151 irreducible k-points): 3 s on 4 vCPUs (AMD EPYC).", "Together these used 54 vCPU-minutes."]}}